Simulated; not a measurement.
{"formula": "ErTl", "space_group": "Pm-3m", "property": "magnetic ground state among collinear orders", "method": {"name": "r²SCAN", "program": "our DFT code", "known_error": "On metals with no moment on V to Ni or in an f shell in our tests, it told rightly whether a magnet has a net moment or is an antiferromagnet in 4 of 7, gave moments to 7 of 18 that have no magnetic order, and made weak magnets' moments several times too large. Its competing phases and elements may have used any of our builds. Put on one zero, their energies agreed within 0.13 meV per atom in nine of ten, but about one magnetic run in fifty ended in another state."}, "notes": ["The values leave out spin–orbit coupling.", "A real form can lie above another if it is made at high pressure or temperature. DFT can also misrank two forms, as r²SCAN puts rutile above anatase, and hcp Co above bcc.", "Er is calculated as trivalent, with its 4f electrons held in the core, so their moment and levels are left out. Its PAW file is pslibrary's, regenerated with an added f projector that was set by agreement with VASP.", "The ground state's values with spin–orbit coupling are our DFT code's without it, plus the changes that VASP finds in r²SCAN, since our DFT code can't add it with our PAW files that hold 4f electrons in the core."], "structure": {"cell": {"a": 3.737}, "sites": [["Er", "1a", 0, 0, 0], ["Tl", "1b", 0.5, 0.5, 0.5]], "relaxed_in": "r²SCAN", "starting_structure": "a calculated one from the Materials Project"}, "values": {"magnetic_order_without_4f_moments": "none", "kind_of_order_is_decided_in_this_method": true, "net_moment_without_4f_moments_μB_per_formula_unit": 0.0}, "ground_state": {"method": "r²SCAN", "program": "our DFT code", "energy_above_hull_meV_per_atom": 20}, "notes_on_the_results": {"notes": ["The crystal's relaxation began in space group P4/mmm with 2 atoms in the primitive cell, and ended within 0.03 Å of the higher symmetry of space group Pm-3m.", "The crystal lies 20 meV per atom above another structure of this formula, one built by analogy with a form of ErGa, in space group Cmcm.", "No lower state came from starting with parallel or opposed spins."]}}